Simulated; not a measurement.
{"formula": "NH4AlF4", "space_group": "P4_2/mbc", "property": "infrared spectrum", "method": {"name": "r²SCAN+rVV10, from the harmonic vibrations at Γ and the Born charges, with the response to a field in r²SCAN", "program": "dft", "known_error": "In our tests of r²SCAN on 200 measured infrared and Raman lines of 41 crystals, half of the frequencies were within 1.6% and nine in ten within 7%, soft ones worst, but no intensity was compared with a measurement."}, "notes": ["By symmetry, the optical modes are 6A1g + 7B1g + 7B2g + 14Eg, seen in Raman spectra alone; 6A2u + 19Eu, seen in infrared spectra alone; and 7A1u + 6A2g + 6B1u + 6B2u, seen in neither.", "Only a few kinds of bond are examined in naming a mode's motion, so it may also stretch others.", "The lines are at their harmonic, transverse frequencies. Stability away from Γ wasn't calculated. Intensities are areas, averaged over directions and for a mole of the formula as it's written. A relative one has the largest as 100, and is null where symmetry forbids the line. Brackets give the direction of the field that is absorbed. Only the main shares of the kinetic energy are given.", "Harmonic stretches of bonds to H lie several per cent above the real ones.", "The remaining notes are on the crystal's structure and ground state.", "The gap in r²SCAN+rVV10 is typically 20 to 30% too narrow, by our tests."], "structure": {"cell": {"a": 5.016, "c": 12.609}, "sites": [["N", "4b", 0, 0, 0.25], ["H", "16i", 0.0013, 0.1684, 0.2033], ["Al", "4c", 0, 0.5, 0], ["F", "8f", 0, 0.5, 0.1407], ["F", "8h", 0.1958, 0.1962, 0]], "relaxed_in": "r²SCAN+rVV10", "starting_structure": "a measured one from the Crystallography Open Database"}, "values": {"infrared_active_lines": 25, "strongest_line_cm-1": 3288, "its_intensity_km_per_mol": 1940, "total_intensity_km_per_mol": 5161, "highest_polar_longitudinal_frequency_cm-1": 3361, "lines": [{"frequency_cm-1": 33, "symmetry": "Eg", "relative_intensity": null, "raman_active": true, "kinetic_energy": "F 95%"}, {"frequency_cm-1": 55, "symmetry": "Eg", "relative_intensity": null, "raman_active": true, "kinetic_energy": "F 97%"}, {"frequency_cm-1": 65, "symmetry": "Eu (⊥ c)", "relative_intensity": 0, "raman_active": false, "kinetic_energy": "F 71%, Al 28%"}, {"frequency_cm-1": 123, "symmetry": "B2u", "relative_intensity": null, "raman_active": false, "kinetic_energy": "F 74%, Al 26%"}, {"frequency_cm-1": 139, "symmetry": "Eg", "relative_intensity": null, "raman_active": true, "kinetic_energy": "N 63%, F 19%, H 19%", "motion": "shifts NH₄ groups"}, {"frequency_cm-1": 157, "symmetry": "Eu (⊥ c)", "relative_intensity": 5, "raman_active": false, "kinetic_energy": "N 50%, F 28%", "motion": "shifts NH₄ groups"}, {"frequency_cm-1": 171, "symmetry": "A1u", "relative_intensity": null, "raman_active": false, "kinetic_energy": "N 73%, H 20%", "motion": "shifts NH₄ groups"}, {"frequency_cm-1": 179, "symmetry": "Eu (⊥ c)", "relative_intensity": 0, "raman_active": false, "kinetic_energy": "F 47%, N 38%"}, {"frequency_cm-1": 182, "symmetry": "B1g", "relative_intensity": null, "raman_active": true, "kinetic_energy": "F 98%"}, {"frequency_cm-1": 183, "symmetry": "B2g", "relative_intensity": null, "raman_active": true, "kinetic_energy": "N 79%, H 21%", "motion": "shifts NH₄ groups"}, {"frequency_cm-1": 183, "symmetry": "A1g", "relative_intensity": null, "raman_active": true, "kinetic_energy": "F 100%"}, {"frequency_cm-1": 194, "symmetry": "A2u (∥ c)", "relative_intensity": 8, "raman_active": false, "kinetic_energy": "N 61%, F 23%, H 16%", "motion": "shifts NH₄ groups"}, {"frequency_cm-1": 211, "symmetry": "Eu (⊥ c)", "relative_intensity": 2, "raman_active": false, "kinetic_energy": "F 82%"}, {"frequency_cm-1": 213, "symmetry": "Eg", "relative_intensity": null, "raman_active": true, "kinetic_energy": "N 66%, H 21%", "motion": "shifts NH₄ groups"}, {"frequency_cm-1": 223, "symmetry": "Eu (⊥ c)", "relative_intensity": 0, "raman_active": false, "kinetic_energy": "F 69%, N 22%"}, {"frequency_cm-1": 236, "symmetry": "B1g", "relative_intensity": null, "raman_active": true, "kinetic_energy": "N 75%, H 19%", "motion": "shifts NH₄ groups"}, {"frequency_cm-1": 237, "symmetry": "Eg", "relative_intensity": null, "raman_active": true, "kinetic_energy": "F 92%"}, {"frequency_cm-1": 244, "symmetry": "B1u", "relative_intensity": null, "raman_active": false, "kinetic_energy": "F 100%"}, {"frequency_cm-1": 244, "symmetry": "A1u", "relative_intensity": null, "raman_active": false, "kinetic_energy": "F 100%"}, {"frequency_cm-1": 258, "symmetry": "Eu (⊥ c)", "relative_intensity": 5, "raman_active": false, "kinetic_energy": "F 90%"}, {"frequency_cm-1": 259, "symmetry": "Eg", "relative_intensity": null, "raman_active": true, "kinetic_energy": "F 84%"}, {"frequency_cm-1": 265, "symmetry": "Eu (⊥ c)", "relative_intensity": 2, "raman_active": false, "kinetic_energy": "F 76%"}, {"frequency_cm-1": 281, "symmetry": "B1u", "relative_intensity": null, "raman_active": false, "kinetic_energy": "F 59%, Al 41%"}, {"frequency_cm-1": 303, "symmetry": "A1u", "relative_intensity": null, "raman_active": false, "kinetic_energy": "F 52%, Al 41%"}, {"frequency_cm-1": 340, "symmetry": "Eg", "relative_intensity": null, "raman_active": true, "kinetic_energy": "F 96%"}, {"frequency_cm-1": 341, "symmetry": "Eu (⊥ c)", "relative_intensity": 3, "raman_active": false, "kinetic_energy": "F 52%, Al 46%"}, {"frequency_cm-1": 344, "symmetry": "Eu (⊥ c)", "relative_intensity": 26, "raman_active": false, "kinetic_energy": "F 51%, Al 46%"}, {"frequency_cm-1": 351, "symmetry": "Eg", "relative_intensity": null, "raman_active": true, "kinetic_energy": "F 96%"}, {"frequency_cm-1": 383, "symmetry": "A2g", "relative_intensity": null, "raman_active": false, "kinetic_energy": "F 100%"}, {"frequency_cm-1": 383, "symmetry": "B2g", "relative_intensity": null, "raman_active": true, "kinetic_energy": "F 100%"}, {"frequency_cm-1": 415, "symmetry": "A2u (∥ c)", "relative_intensity": 0, "raman_active": false, "kinetic_energy": "F 77%, Al 15%"}, {"frequency_cm-1": 419, "symmetry": "B2u", "relative_intensity": null, "raman_active": false, "kinetic_energy": "F 89%"}, {"frequency_cm-1": 424, "symmetry": "Eu (⊥ c)", "relative_intensity": 0, "raman_active": false, "kinetic_energy": "H 88%", "motion": "turns NH₄ groups"}, {"frequency_cm-1": 424, "symmetry": "A2g", "relative_intensity": null, "raman_active": false, "kinetic_energy": "F 100%", "motion": "stretches Al–F"}, {"frequency_cm-1": 435, "symmetry": "Eg", "relative_intensity": null, "raman_active": true, "kinetic_energy": "H 93%", "motion": "turns NH₄ groups"}, {"frequency_cm-1": 438, "symmetry": "Eg", "relative_intensity": null, "raman_active": true, "kinetic_energy": "H 98%", "motion": "turns NH₄ groups"}, {"frequency_cm-1": 440, "symmetry": "Eu (⊥ c)", "relative_intensity": 0, "raman_active": false, "kinetic_energy": "H 96%", "motion": "turns NH₄ groups"}, {"frequency_cm-1": 451, "symmetry": "B2g", "relative_intensity": null, "raman_active": true, "kinetic_energy": "F 100%", "motion": "stretches Al–F"}, {"frequency_cm-1": 476, "symmetry": "A1g", "relative_intensity": null, "raman_active": true, "kinetic_energy": "H 69%, F 31%", "motion": "turns NH₄ groups"}, {"frequency_cm-1": 478, "symmetry": "B2u", "relative_intensity": null, "raman_active": false, "kinetic_energy": "H 100%", "motion": "turns NH₄ groups"}, {"frequency_cm-1": 479, "symmetry": "B1g", "relative_intensity": null, "raman_active": true, "kinetic_energy": "F 100%", "motion": "stretches Al–F"}, {"frequency_cm-1": 481, "symmetry": "A1g", "relative_intensity": null, "raman_active": true, "kinetic_energy": "F 69%, H 31%", "motion": "stretches Al–F"}, {"frequency_cm-1": 523, "symmetry": "B1g", "relative_intensity": null, "raman_active": true, "kinetic_energy": "F 95%", "motion": "stretches Al–F"}, {"frequency_cm-1": 528, "symmetry": "A1g", "relative_intensity": null, "raman_active": true, "kinetic_energy": "F 100%", "motion": "stretches Al–F"}, {"frequency_cm-1": 535, "symmetry": "B1u", "relative_intensity": null, "raman_active": false, "kinetic_energy": "H 100%", "motion": "turns NH₄ groups"}, {"frequency_cm-1": 535, "symmetry": "A2g", "relative_intensity": null, "raman_active": false, "kinetic_energy": "H 100%", "motion": "turns NH₄ groups"}, {"frequency_cm-1": 548, "symmetry": "Eu (⊥ c)", "relative_intensity": 1, "raman_active": false, "kinetic_energy": "Al 94%", "motion": "stretches Al–F"}, {"frequency_cm-1": 561, "symmetry": "Eu (⊥ c)", "relative_intensity": 0, "raman_active": false, "kinetic_energy": "Al 87%", "motion": "stretches Al–F"}, {"frequency_cm-1": 629, "symmetry": "Eu (⊥ c)", "relative_intensity": 13, "raman_active": false, "kinetic_energy": "F 78%, Al 22%", "motion": "stretches Al–F"}, {"frequency_cm-1": 630, "symmetry": "Eu (⊥ c)", "relative_intensity": 12, "raman_active": false, "kinetic_energy": "F 78%, Al 22%", "motion": "stretches Al–F"}, {"frequency_cm-1": 639, "symmetry": "B1u", "relative_intensity": null, "raman_active": false, "kinetic_energy": "Al 59%, F 41%", "motion": "stretches Al–F"}, {"frequency_cm-1": 652, "symmetry": "A2u (∥ c)", "relative_intensity": 24, "raman_active": false, "kinetic_energy": "Al 62%, F 37%", "motion": "stretches Al–F"}, {"frequency_cm-1": 653, "symmetry": "A1u", "relative_intensity": null, "raman_active": false, "kinetic_energy": "Al 55%, F 44%", "motion": "stretches Al–F"}, {"frequency_cm-1": 661, "symmetry": "A2g", "relative_intensity": null, "raman_active": false, "kinetic_energy": "F 100%", "motion": "stretches Al–F"}, {"frequency_cm-1": 663, "symmetry": "B2g", "relative_intensity": null, "raman_active": true, "kinetic_energy": "F 100%", "motion": "stretches Al–F"}, {"frequency_cm-1": 763, "symmetry": "B2u", "relative_intensity": null, "raman_active": false, "kinetic_energy": "Al 62%, F 37%", "motion": "stretches Al–F"}, {"frequency_cm-1": 1439, "symmetry": "A2u (∥ c)", "relative_intensity": 6, "raman_active": false, "kinetic_energy": "H 88%", "motion": "bends NH₄ groups"}, {"frequency_cm-1": 1454, "symmetry": "B1g", "relative_intensity": null, "raman_active": true, "kinetic_energy": "H 89%", "motion": "bends NH₄ groups"}, {"frequency_cm-1": 1465, "symmetry": "Eg", "relative_intensity": null, "raman_active": true, "kinetic_energy": "H 86%", "motion": "bends NH₄ groups"}, {"frequency_cm-1": 1465, "symmetry": "Eu (⊥ c)", "relative_intensity": 19, "raman_active": false, "kinetic_energy": "H 86%", "motion": "bends NH₄ groups"}, {"frequency_cm-1": 1504, "symmetry": "A1u", "relative_intensity": null, "raman_active": false, "kinetic_energy": "H 87%", "motion": "bends NH₄ groups"}, {"frequency_cm-1": 1504, "symmetry": "B2g", "relative_intensity": null, "raman_active": true, "kinetic_energy": "H 87%", "motion": "bends NH₄ groups"}, {"frequency_cm-1": 1532, "symmetry": "Eg", "relative_intensity": null, "raman_active": true, "kinetic_energy": "H 88%", "motion": "bends NH₄ groups"}, {"frequency_cm-1": 1533, "symmetry": "Eu (⊥ c)", "relative_intensity": 0, "raman_active": false, "kinetic_energy": "H 88%", "motion": "bends NH₄ groups"}, {"frequency_cm-1": 1707, "symmetry": "B1u", "relative_intensity": null, "raman_active": false, "kinetic_energy": "H 100%", "motion": "bends NH₄ groups"}, {"frequency_cm-1": 1708, "symmetry": "A2g", "relative_intensity": null, "raman_active": false, "kinetic_energy": "H 100%", "motion": "bends NH₄ groups"}, {"frequency_cm-1": 1709, "symmetry": "A2u (∥ c)", "relative_intensity": 0, "raman_active": false, "kinetic_energy": "H 100%", "motion": "bends NH₄ groups"}, {"frequency_cm-1": 1709, "symmetry": "B1g", "relative_intensity": null, "raman_active": true, "kinetic_energy": "H 100%", "motion": "bends NH₄ groups"}, {"frequency_cm-1": 1758, "symmetry": "B2u", "relative_intensity": null, "raman_active": false, "kinetic_energy": "H 100%", "motion": "bends NH₄ groups"}, {"frequency_cm-1": 1758, "symmetry": "A1g", "relative_intensity": null, "raman_active": true, "kinetic_energy": "H 100%", "motion": "bends NH₄ groups"}, {"frequency_cm-1": 1813, "symmetry": "A1u", "relative_intensity": null, "raman_active": false, "kinetic_energy": "H 100%", "motion": "bends NH₄ groups"}, {"frequency_cm-1": 1814, "symmetry": "B2g", "relative_intensity": null, "raman_active": true, "kinetic_energy": "H 100%", "motion": "bends NH₄ groups"}, {"frequency_cm-1": 3251, "symmetry": "A1g", "relative_intensity": null, "raman_active": true, "kinetic_energy": "H 100%", "motion": "stretches N–H symmetrically"}, {"frequency_cm-1": 3251, "symmetry": "B2u", "relative_intensity": null, "raman_active": false, "kinetic_energy": "H 100%", "motion": "stretches N–H symmetrically"}, {"frequency_cm-1": 3269, "symmetry": "A2g", "relative_intensity": null, "raman_active": false, "kinetic_energy": "H 100%", "motion": "stretches N–H symmetrically"}, {"frequency_cm-1": 3269, "symmetry": "B1u", "relative_intensity": null, "raman_active": false, "kinetic_energy": "H 100%", "motion": "stretches N–H symmetrically"}, {"frequency_cm-1": 3288, "symmetry": "Eg", "relative_intensity": null, "raman_active": true, "kinetic_energy": "H 91%", "motion": "stretches N–H antisymmetrically"}, {"frequency_cm-1": 3288, "symmetry": "Eu (⊥ c)", "relative_intensity": 100, "raman_active": false, "kinetic_energy": "H 91%", "motion": "stretches N–H antisymmetrically"}, {"frequency_cm-1": 3288, "symmetry": "Eg", "relative_intensity": null, "raman_active": true, "kinetic_energy": "H 91%", "motion": "stretches N–H antisymmetrically"}, {"frequency_cm-1": 3288, "symmetry": "Eu (⊥ c)", "relative_intensity": 0, "raman_active": false, "kinetic_energy": "H 91%", "motion": "stretches N–H antisymmetrically"}, {"frequency_cm-1": 3327, "symmetry": "A2u (∥ c)", "relative_intensity": 37, "raman_active": false, "kinetic_energy": "H 91%", "motion": "stretches N–H antisymmetrically"}, {"frequency_cm-1": 3329, "symmetry": "A1u", "relative_intensity": null, "raman_active": false, "kinetic_energy": "H 92%", "motion": "stretches N–H antisymmetrically"}, {"frequency_cm-1": 3329, "symmetry": "B2g", "relative_intensity": null, "raman_active": true, "kinetic_energy": "H 92%", "motion": "stretches N–H antisymmetrically"}, {"frequency_cm-1": 3361, "symmetry": "B1g", "relative_intensity": null, "raman_active": true, "kinetic_energy": "H 91%", "motion": "stretches N–H antisymmetrically"}]}, "ground_state": {"method": "r²SCAN+rVV10", "program": "dft", "energy_above_hull_meV_per_atom": 0, "magnetic_order": "none"}, "notes_on_the_results": {"notes": ["The Born charges, as means over directions and each element's atoms, are −0.59 for N, 0.48 for H, 2.94 for Al and −1.06 for F. A line's dipole needn't follow from the mean Born charges, since their principal values run from 0.29 to 0.84 for H and from −1.57 to −0.74 for F."]}, "run_times": {"this_property": ["r²SCAN+rVV10 finite-difference Γ-point phonons with their ground state (40 atoms, 32 k-points): 77 s on 16 vCPUs (AMD EPYC).", "r²SCAN DFPT permittivity and Born charges with their ground state (40 atoms, 32 k-points, further k-points of its own for the field's response): 14 s on 16 vCPUs (AMD EPYC).", "Together these used 24 vCPU-minutes."]}}